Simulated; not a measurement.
{"formula": "CrSn3(PO4)6", "space_group": "R3", "property": "refractive index and optical absorption", "method": {"name": "r²SCAN by independent particles, moved to HSE06's gap, without excitons, local fields, phonons or spin–orbit coupling", "program": "dft", "known_error": "In our tests on 54 crystals with direct gaps over 1.2 eV, it missed the refractive index measured below the gap by 3% on average, while Abbe numbers were about a quarter too high, and absorption near the edge was often only half the measured."}, "notes": ["The onsets share the error of HSE06's gap. In our tests on eight compounds of Cr, Fe, Co or Ni without moments, HSE06's gap was always wider than the measured one, by 0.5 to 2.3 eV, about as much as it lay above plain r²SCAN's.", "Coordinates of k are in the reciprocal axes of the conventional cell."], "structure": {"cell": {"a": 8.418, "c": 22.153}, "sites": [["Cr", "3a", 0, 0, -0.0013], ["Sn", "3a", 0, 0, 0.211], ["Sn", "3a", 0, 0, 0.5], ["Sn", "3a", 0, 0, 0.7169], ["P", "9b", 0.0029, 0.2835, 0.106], ["P", "9b", 0.0131, 0.7214, 0.6067], ["O", "9b", 0.0098, 0.8088, 0.6657], ["O", "9b", 0.0003, 0.179, 0.047], ["O", "9b", 0.0088, 0.8326, 0.9506], ["O", "9b", 0.0602, 0.84, 0.2629], ["O", "9b", 0.0841, 0.8565, 0.5542], ["O", "9b", 0.1526, 0.453, 0.4323], ["O", "9b", 0.1865, 0.446, 0.8244], ["O", "9b", 0.2012, 0.4357, 0.1155]], "relaxed_in": "r²SCAN", "starting_structure": "a calculated one from the Alexandria database"}, "values": {"refractive_index_at_long_wavelengths": 2.11, "electronic_permittivity": 4.45, "refractive_index_at_589_nm": 2.8, "refractive_index_at_589_nm_by_polarisation": {"across c": 3.01, "along c": 2.37}, "birefringence_at_long_wavelengths": 0.056, "birefringence_at_589_nm": 0.648, "abbe_number": null, "onset_of_direct_absorption_at_1_per_μm_eV": 1.66, "onset_above_band_gap_eV": 0.03, "onset_of_direct_absorption_at_10_per_μm_eV": 1.82, "direct_absorption_at_589_nm_per_μm": 23, "efficiency_of_an_ideal_solar_cell_0.5_μm_thick_by_direct_absorption_percent": 29.2}, "ground_state": {"method": "r²SCAN", "program": "dft", "energy_above_hull_meV_per_atom": 68, "magnetic_order": "none"}, "notes_on_the_results": {"notes": ["Every transition is moved up by 0.73 eV, which makes the least direct gap 1.64 eV, as in HSE06. That is also its band gap.", "The transition across r²SCAN's least direct gap, at a point near k = (0, 0, 0.41), is forbidden or nearly so: its Kane energy 2|p|²/m is under 0.01 eV. No transition at that point up to 3.0 eV higher has a mean Kane energy of 1 eV.", "The polarisations' onsets lie close together: their spread, from where one reaches 1 per μm to where all do, is 0.01 eV.", "Up to 9 eV, the mean ε₂, smoothed by 0.1 eV, has 5 peaks, of which the lowest in energy and the most prominent are 7.5 at 2.3 eV, 0.82 at 3.4 eV, 1.6 at 5.8 eV and 1.2 at 8.1 eV.", "Light of 589 nm lies above the direct gap, so the index there is the real part of a complex one, which we haven't tested and which can change fast with the wavelength. The mean index doesn't rise from 656 nm to 486, where it is 2.77 and 1.38, so it has no Abbe number.", "Sunlight (AM1.5G) offers 24.4 mA/cm² above the band gap of 1.64 eV, of which a film 500 nm thick on a mirror, with no reflection at its front, absorbs 23.7. With only the radiative loss of a perfect absorber with that gap, a film's efficiency would be 29.2%.", "The remaining notes are on the crystal's structure and ground state.", "At its size, the gap in r²SCAN is typically 20 to 40% too narrow, by our tests, and can be under half the real one."]}, "run_times": {"this_property": ["HSE06 single point with band energies (34 atoms, 50 k-points, bands at 4 k-points): 2.1 min on 16 vCPUs (AMD EPYC).", "r²SCAN single point with independent-particle optics (34 atoms, 98 k-points, 219 bands, k·p interpolation between the k-points): 54 s on 16 vCPUs (AMD EPYC).", "r²SCAN single point with independent-particle optics (34 atoms, 98 k-points, 1 k-point for the optics, 48 empty bands): 31 s on 16 vCPUs (AMD EPYC).", "Together these used 56 vCPU-minutes."]}}